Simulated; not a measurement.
{"material": "amorphous SiO₂/largely crystalline HfO₂ with an oxide layer of 75% Eu and 25% Rb", "family": "dipole layers between amorphous silica and largely crystalline hafnia", "design": {"dopant": "Rb", "codopant": "Eu", "share": 75}, "added_cations_1e14_per_cm2": {"Eu": 5.44, "Rb": 1.81}, "method": "Learned potentials made this structure. NEP89 quenched the two films, and PET-MAD relaxed them, and then, with every mass set to 25 u, melted the middle of the stack at 5000 K, held it at 3200 K for 4.5 ps, cooled it to 1400 K in 9 ps and then to 100 K, and relaxed it. r²SCAN in VASP at 420 eV (PAW, Γ point, dipole correction) then relaxed it for up to 12 steps, towards 0.12 eV/Å. Atoms tagged 0 stayed where the potentials put them, and those tagged 2 moved as one body. A threshold shift is the vacuum step of a blank, which is the same stack with a layer of HfO₂, less this stack's. The learned potential is poor for open 4f shells, so it melted Y in place of Eu, and only the DFT relaxation tells the two apart. There Eu is trivalent, with its 4f electrons held in the core, so their levels are left out of the gap. Our DFT code has no PAW file of Eu, Gd or Yb with 4f in the core, so VASP calculated these cells. The undoped ones are our DFT code's.", "check_against_measurements": "This method missed its check: for six elements, differences between mean shifts were 0.32 V off, where 0.25 was allowed and predicting no change gives 0.44. That supports a large change's direction, and not its size. The other quantities are unchecked. No measured shift was compared for Eu. No measured shift was compared for Rb.", "limits": "There is no silicon channel, gate metal or fixed charge, and the layer was put at the interface by hand. The potentials have no explicit long-range electrostatics. PET-MAD's energies favour large dipoles more than r²SCAN's do, so it probably exaggerates differences between layers. The slab's free faces can set its gap. The melt's height is fixed by an assumed volume for each oxide, which the added thickness mostly repeats.", "note": "This is one small glass. Its step scatters from glass to glass by 0.6 to 1.2 V, depending on the layer, so only the mean of many is a prediction. A state's shares are of its weight inside VASP's PAW spheres, and another division would give other shares.", "zero_of_the_shifts": "The blank only adds HfO₂ to HfO₂, which should shift nothing, yet its vacuum step lies 0.26 ± 0.05 V from that of the stack with no layer, for an unknown cause. So the zero of these shifts is unsure by about that much, and those from the blank were mostly more negative than the measured ones.", "threshold_shift_of_all_cells_V": {"mean": -0.809, "standard_error": 0.083, "cells": 127, "mean_from_the_stack_with_no_layer": -0.547}, "r2SCAN": {"vacuum_step_hafnia_less_silica_eV": -1.223, "slab_gap_eV": 4.302, "highest_filled_state_shares": {"Si": 0.0, "O": 0.91, "Hf": 0.05, "Eu": 0.04, "Rb": 0.0}, "lowest_empty_state_shares": {"Si": 0.0, "O": 0.15, "Hf": 0.8, "Eu": 0.04, "Rb": 0.0}, "threshold_shift_V": -0.303, "largest_force_left_eV_per_angstrom": 0.133, "dopants": {"Eu": {"effective_coordination_number": 5.76, "oxygen_bond_angstrom": 2.307, "share_of_its_oxygens_on_Si": 0.41, "share_of_its_oxygens_on_Hf": 0.69}, "Rb": {"effective_coordination_number": 6.3, "oxygen_bond_angstrom": 2.937, "share_of_its_oxygens_on_Si": 0.62, "share_of_its_oxygens_on_Hf": 0.46}}, "Si_O_Si_bridges": 41, "oxygens_on_one_Si": 14, "O_O_bonds": 0}, "structure_from_the_learned_potentials": {"cell_angstrom": [10.5, 10.5, 29.0], "elements": "Si Si O O Si O Si O Si Si O O O O O O Si O O Si O O Si O O O O O Si O O O O Si O O Si Si O O Si O Si Si O O Si Si O O O O O O Si O O O O O O O Si O O Si O Si Si O O Si O O O Hf Hf O Hf Hf O Hf Hf O O O O O O Hf O O O O O O O O O Hf Hf O O O Hf Hf O O O Hf O O O O Hf O Hf O O Hf Hf O Hf Hf Hf Hf O O O O O Hf O Hf O O O O O Hf O O O Hf Eu O O O Eu O O Rb O Eu O Eu Eu O O O Eu Rb", "tags": "101011110001111000100001101100000001100111100011101010011100011000010001112212221112122122111221222121121112122221211122121121211122221121211122111111111111111111", "positions_angstrom": [[10.452, 3.423, 12.312], [3.743, 7.962, 6.319], [0.116, 7.418, 13.008], [6.683, 7.696, 8.214], [9.744, 6.433, 12.077], [1.324, 7.925, 9.601], [6.883, 10.087, 11.803], [2.677, 5.59, 9.326], [7.82, 4.75, 7.372], [2.595, 2.684, 7.648], [5.491, 1.182, 6.485], [1.217, 2.96, 13.328], [2.574, 7.894, 15.002], [6.52, 0.656, 12.984], [5.814, 9.914, 10.603], [7.615, 5.301, 8.89], [2.109, 6.927, 8.628], [10.08, 1.79, 8.485], [6.387, 6.909, 10.577], [6.416, 6.373, 9.098], [4.412, 10.348, 8.447], [3.906, 3.559, 7.968], [4.159, 0.345, 6.911], [8.199, 0.246, 11.103], [6.951, 8.598, 12.489], [9.396, 4.462, 7.209], [5.554, 6.182, 12.77], [4.251, 1.384, 10.777], [6.806, 7.455, 6.602], [1.114, 6.364, 7.496], [6.284, 1.548, 8.982], [2.072, 2.208, 9.085], [2.573, 7.153, 5.467], [4.028, 4.717, 9.088], [5.128, 5.672, 8.436], [0.289, 3.213, 10.733], [10.185, 7.934, 9.697], [6.64, 1.864, 7.416], [7.368, 5.939, 6.347], [0.009, 5.043, 12.464], [1.049, 3.07, 14.96], [2.998, 5.916, 12.453], [9.73, 10.418, 11.542], [9.496, 8.738, 6.674], [3.752, 9.564, 6.019], [1.523, 3.654, 6.975], [4.372, 5.131, 12.241], [0.597, 1.976, 9.742], [4.519, 4.495, 10.687], [0.493, 5.216, 5.279], [8.182, 6.321, 12.513], [6.892, 3.44, 7.139], [9.089, 2.834, 12.846], [9.544, 8.254, 8.235], [1.056, 6.641, 5.904], [9.768, 6.548, 10.432], [9.875, 8.955, 10.872], [0.438, 0.701, 10.739], [3.296, 7.754, 7.883], [2.926, 1.389, 6.758], [8.011, 1.134, 7.019], [9.813, 0.013, 13.13], [7.0, 6.765, 16.625], [10.473, 7.84, 5.722], [5.292, 7.533, 5.986], [9.605, 1.288, 6.991], [10.063, 10.273, 6.609], [5.145, 0.607, 9.706], [0.107, 3.94, 6.271], [7.954, 8.522, 6.132], [10.096, 2.412, 5.882], [6.78, 7.02, 12.128], [5.517, 3.526, 17.709], [8.683, 8.845, 18.852], [1.917, 3.889, 21.904], [8.636, 0.388, 23.286], [9.639, 0.249, 19.545], [4.635, 7.394, 21.71], [3.39, 0.39, 23.295], [6.05, 2.14, 22.185], [7.671, 0.374, 16.223], [4.058, 7.359, 16.117], [6.963, 2.029, 17.348], [9.887, 3.892, 21.7], [2.8, 0.254, 17.203], [9.886, 0.391, 21.704], [4.686, 2.143, 23.662], [5.414, 5.634, 20.036], [4.635, 0.394, 21.708], [0.803, 5.64, 22.186], [7.698, 3.028, 15.668], [8.599, 5.712, 19.619], [0.185, 2.154, 19.94], [9.884, 7.391, 21.701], [1.916, 7.392, 21.906], [0.376, 4.137, 17.83], [9.934, 2.143, 23.66], [7.494, 9.141, 23.71], [7.493, 5.636, 23.715], [7.116, 9.489, 17.625], [6.05, 9.14, 22.188], [8.184, 5.684, 16.674], [7.908, 0.741, 18.736], [2.243, 2.14, 23.721], [9.762, 7.293, 19.57], [4.203, 0.305, 15.818], [5.696, 6.116, 15.802], [2.244, 9.141, 23.72], [0.466, 9.093, 20.105], [3.388, 7.39, 23.297], [7.165, 0.39, 21.894], [4.636, 3.898, 21.71], [1.915, 0.39, 21.907], [3.33, 1.953, 19.416], [0.803, 2.14, 22.189], [5.998, 9.168, 19.992], [4.678, 3.744, 19.54], [3.488, 9.22, 19.684], [9.935, 9.136, 23.66], [8.639, 7.387, 23.287], [9.734, 4.08, 19.606], [7.492, 2.138, 23.709], [4.595, 0.44, 19.609], [4.848, 7.554, 19.558], [0.802, 9.139, 22.189], [9.227, 4.041, 16.393], [7.166, 3.89, 21.895], [5.275, 1.946, 15.479], [2.963, 4.41, 18.792], [0.359, 0.281, 18.032], [7.162, 7.388, 21.902], [3.388, 3.89, 23.296], [9.934, 5.638, 23.657], [8.638, 3.888, 23.285], [0.678, 5.622, 20.009], [2.911, 5.512, 16.106], [4.685, 5.641, 23.672], [5.092, 9.048, 16.11], [2.242, 5.641, 23.716], [1.815, 5.63, 17.853], [6.201, 7.394, 17.981], [8.517, 3.232, 18.151], [4.687, 9.143, 23.666], [6.048, 5.638, 22.193], [1.668, 2.072, 17.982], [4.496, 3.912, 13.349], [0.55, 7.27, 17.934], [5.535, 0.467, 17.812], [4.595, 1.746, 12.866], [3.345, 7.246, 18.043], [5.842, 2.12, 20.102], [10.2, 8.99, 15.359], [2.418, 2.826, 15.806], [1.822, 9.116, 18.335], [7.691, 8.149, 16.171], [8.387, 1.361, 14.247], [4.586, 3.983, 15.7], [10.313, 2.221, 15.602], [0.426, 4.618, 15.215], [3.518, 0.336, 13.995], [1.594, 6.158, 13.998], [2.571, 9.086, 12.006]]}, "structure_after_r2SCAN": {"cell_angstrom": [10.5, 10.5, 29.0], "elements": "Si Si O O Si O Si O Si Si O O O O O O Si O O Si O O Si O O O O O Si O O O O Si O O Si Si O O Si O Si Si O O Si Si O O O O O O Si O O O O O O O Si O O Si O Si Si O O Si O O O Hf Hf O Hf Hf O Hf Hf O O O O O O Hf O O O O O O O O O Hf Hf O O O Hf Hf O O O Hf O O O O Hf O Hf O O Hf Hf O Hf Hf Hf Hf O O O O O Hf O Hf O O O O O Hf O O O Hf Eu O O O Eu O O Rb O Eu O Eu Eu O O O Eu Rb", "tags": "101011110001111000100001101100000001100111100011101010011100011000010001112212221112122122111221222121121112122221211122121121211122221121211122111111111111111111", "positions_angstrom": [[10.414, 3.476, 12.195], [3.743, 7.962, 6.319], [0.007, 7.495, 12.951], [6.683, 7.696, 8.214], [9.652, 6.458, 12.075], [1.298, 7.894, 9.611], [6.806, 10.044, 11.795], [2.676, 5.59, 9.316], [7.82, 4.75, 7.372], [2.595, 2.684, 7.648], [5.491, 1.182, 6.485], [1.205, 2.971, 13.15], [2.442, 7.951, 15.393], [6.257, 0.572, 12.912], [5.925, 9.852, 10.466], [7.615, 5.301, 8.89], [2.109, 6.927, 8.628], [10.08, 1.79, 8.485], [6.375, 6.888, 10.58], [6.416, 6.373, 9.098], [4.412, 10.348, 8.447], [3.906, 3.559, 7.968], [4.159, 0.345, 6.911], [8.192, 0.308, 11.37], [6.907, 8.566, 12.486], [9.396, 4.462, 7.209], [5.481, 6.179, 12.758], [4.202, 1.253, 10.736], [6.806, 7.455, 6.602], [1.114, 6.364, 7.496], [6.284, 1.548, 8.982], [2.072, 2.208, 9.085], [2.573, 7.153, 5.467], [4.028, 4.717, 9.088], [5.128, 5.672, 8.436], [0.253, 3.334, 10.611], [10.16, 7.958, 9.694], [6.64, 1.864, 7.416], [7.368, 5.939, 6.347], [-0.04, 5.087, 12.438], [1.03, 2.98, 14.784], [2.957, 5.989, 12.411], [9.779, 10.462, 11.577], [9.496, 8.738, 6.674], [3.752, 9.564, 6.019], [1.523, 3.654, 6.975], [4.305, 5.131, 12.228], [0.59, 2.034, 9.722], [4.482, 4.484, 10.685], [0.493, 5.216, 5.279], [8.111, 6.277, 12.543], [6.892, 3.44, 7.139], [9.059, 2.852, 12.699], [9.544, 8.254, 8.235], [1.056, 6.641, 5.904], [9.651, 6.622, 10.443], [9.868, 9.083, 10.762], [0.433, 0.822, 10.783], [3.296, 7.754, 7.883], [2.926, 1.389, 6.758], [8.011, 1.134, 7.019], [9.991, 0.007, 13.144], [7.017, 6.542, 16.396], [10.473, 7.84, 5.722], [5.292, 7.533, 5.986], [9.605, 1.288, 6.991], [10.063, 10.273, 6.609], [5.172, 0.568, 9.682], [0.107, 3.94, 6.271], [7.954, 8.522, 6.132], [10.096, 2.412, 5.882], [6.723, 6.987, 12.138], [5.623, 3.23, 17.562], [8.721, 8.55, 18.571], [1.898, 3.592, 21.61], [8.618, 0.09, 22.992], [9.709, -0.072, 19.268], [4.616, 7.096, 21.416], [3.371, 0.093, 23.001], [6.032, 1.842, 21.891], [7.678, 0.158, 16.038], [4.117, 7.142, 16.035], [7.023, 1.761, 17.243], [9.869, 3.595, 21.406], [3.047, 0.121, 17.269], [9.868, 0.093, 21.409], [4.667, 1.846, 23.368], [5.372, 5.334, 19.771], [4.617, 0.096, 21.414], [0.785, 5.343, 21.891], [7.628, 2.839, 15.552], [8.628, 5.44, 19.367], [0.194, 1.851, 19.694], [9.866, 7.094, 21.406], [1.897, 7.094, 21.611], [0.354, 3.859, 17.634], [9.915, 1.845, 23.366], [7.475, 8.844, 23.415], [7.474, 5.338, 23.42], [7.123, 9.244, 17.425], [6.032, 8.843, 21.893], [8.208, 5.477, 16.486], [7.971, 0.443, 18.544], [2.224, 1.843, 23.427], [9.796, 7.002, 19.276], [4.234, 0.051, 15.677], [5.721, 5.884, 15.599], [2.226, 8.843, 23.426], [0.494, 8.776, 19.794], [3.37, 7.093, 23.003], [7.147, 0.092, 21.6], [4.617, 3.6, 21.416], [1.897, 0.093, 21.613], [3.314, 1.766, 19.378], [0.784, 1.842, 21.895], [5.974, 8.911, 19.713], [4.647, 3.436, 19.297], [3.476, 8.894, 19.389], [9.916, 8.839, 23.366], [8.621, 7.089, 22.992], [9.737, 3.816, 19.38], [7.474, 1.84, 23.414], [4.492, 0.157, 19.304], [4.843, 7.264, 19.33], [0.783, 8.842, 21.894], [9.192, 3.812, 16.23], [7.147, 3.593, 21.601], [5.175, 1.705, 15.216], [3.067, 4.007, 18.152], [0.379, 0.002, 17.717], [7.144, 7.09, 21.608], [3.37, 3.592, 23.002], [9.916, 5.34, 23.363], [8.62, 3.59, 22.99], [0.712, 5.322, 19.743], [2.927, 5.41, 15.74], [4.667, 5.343, 23.378], [5.154, 8.812, 15.92], [2.224, 5.343, 23.422], [1.791, 5.307, 17.452], [6.177, 7.145, 17.738], [8.538, 2.969, 17.966], [4.669, 8.845, 23.372], [6.03, 5.34, 21.899], [1.704, 1.869, 17.824], [4.401, 3.901, 13.296], [0.521, 6.894, 17.618], [5.597, 0.225, 17.6], [4.289, 1.689, 12.86], [3.378, 6.815, 17.888], [5.831, 1.819, 19.814], [10.102, 8.992, 15.296], [2.385, 2.634, 15.587], [1.85, 8.787, 17.893], [7.69, 7.93, 15.946], [8.256, 1.268, 14.02], [4.572, 3.789, 15.653], [10.254, 2.143, 15.349], [0.471, 4.537, 15.181], [3.341, 0.083, 13.963], [1.52, 6.221, 13.982], [2.501, 9.068, 11.866]]}, "run_times": ["melt and quench of 2 cells with the learned potential PET-MAD, 64 runs (162 atoms): 2,958 to 5,435 s each on 4 vCPUs (AMD EPYC, Intel Xeon).", "r²SCAN relaxation in VASP, 127 runs (162 atoms): 1,085 to 6,194 s each on 16 vCPUs (AMD EPYC, Intel Xeon).", "HSE06 single point in VASP, 4 runs (162 atoms): 1,265 to 1,934 s each on 16 vCPUs (AMD EPYC, Intel Xeon)."]}